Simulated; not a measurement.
{"formula": "Mn2PdAu2", "space_group": "C2/m", "property": "altermagnetism and spin splitting", "method": {"name": "r²SCAN", "program": "dft", "known_error": "Its classing of a given order agreed with a second analysis for all 137 antiferromagnets in our tests, so it is as sure as the calculated order and structure."}, "notes": ["In the calculated order, spins are opposed in all of the Mn–Mn pairs at 2.91 Å and in none at 3.74 Å. The real crystal's pattern can be another.", "The values leave out spin–orbit coupling.", "The remaining notes are on the crystal's structure and ground state.", "r²SCAN can give a metal moments that are too large, or that the real one lacks, and can choose the wrong order.", "r²SCAN's large moments on Mn made several metals' volumes over 5% too large in our tests."], "caution": "The crystal's structure or ground state is in some doubt; see the notes after the results.", "structure": {"cell": {"a": 8.706, "b": 3.939, "c": 6.174, "beta": 131.26}, "sites": [["Mn", "4i", 0.4054, 0, 0.1982], ["Pd", "2a", 0, 0, 0], ["Au", "4i", 0.2035, 0, 0.6167]], "relaxed_in": "r²SCAN", "starting_structure": "a calculated one from the Alexandria database"}, "values": {"is_altermagnet": false, "largest_spin_moment_within_a_sphere_μB": 4.17}, "ground_state": {"method": "r²SCAN", "program": "dft", "energy_above_hull_meV_per_atom": 26, "magnetic_order": "antiferromagnetic"}, "notes_on_the_results": {"notes": ["It isn't an altermagnet, since a translation takes one spin's atoms to the other's, which makes the two spins' bands the same at every k-point. None of the orders that were searched is one.", "The remaining notes are on the crystal's structure and ground state.", "The crystal's relaxation moved far from the starting structure.", "The crystal's relaxation began in space group P-1 with 10 atoms in the primitive cell, and ended within 0.03 Å of the higher symmetry of space group C2/m."]}}